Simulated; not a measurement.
{"formula": "BaSe2", "space_group": "Cm", "property": "relaxed structure and formation energy", "method": {"name": "r²SCAN+rVV10", "program": "dft"}, "notes": ["The hull is built from a list of measured and predicted phases of these elements, in the same method. Most of those were relaxed by a learned potential and then loosely by DFT, which in a few left the potential's cell as it was.", "A label such as Ba1 counts that element's sites, in the structure's order.", "The formation energy is relative to bcc Ba and trigonal Se.", "The gap in r²SCAN+rVV10 is typically 20 to 30% too narrow, by our tests."], "values": {"formation_energy_eV_per_atom": -1.497, "energy_above_hull_meV_per_atom": 145, "cohesive_energy_eV_per_atom": 4.04, "band_gap_eV": 1.37, "gap_is_direct": false, "least_direct_gap_eV": 1.39, "density_g_per_cm3": 4.58, "volume_Å3_per_atom": 35.68, "magnetic_order": "none", "dimensions_of_bonding": 3, "is_polar": true, "nearest_neighbours_Å": {"Se–Se": 2.42, "Ba–Se": 3.15}, "neighbours": {"Ba1": "10 Se (8 at 3.19 to 3.63 and 2 at 4.20 to 4.32 Å) and 1 Ba at 4.22 Å", "Ba2": "7 Se at 3.15 to 3.43 Å", "Se1": "1 Se at 2.46 Å and 4 Ba (2 at 3.15, 1 at 3.29 and 1 at 3.49 Å)", "Se2": "1 Se at 2.42 Å and 4 Ba (1 at 3.21, 2 at 3.29 and 1 at 4.20 Å)", "Se3": "1 Se at 2.42 Å and 3 Ba (2 at 3.19 and 1 at 3.21 Å)", "Se4": "1 Se at 2.46 Å and 5 Ba (1 at 3.20, 2 at 3.43 and 2 at 3.63 Å)"}, "lowest_mixture_of_other_formulas": [{"formula": "BaSe3", "space_group": "P-42_1m", "share_of_atoms": 0.667, "formation_energy_eV_per_atom": -1.266, "structure_is_from": "the Materials Project"}, {"formula": "BaSe", "space_group": "Fm-3m", "share_of_atoms": 0.333, "formation_energy_eV_per_atom": -2.395, "structure_is_from": "the Materials Project"}], "energy_above_that_mixture_meV_per_atom": 145}, "measured": ["Measured on BaSe2 (ThC2 type, C2/c): density 4.94 g/cm³ (X-ray diffraction).", "Measured on BaSe2 (C2/c): volume 33.10 Å³/atom (diffraction)."], "structure": {"cell": {"a": 10.254, "b": 4.989, "c": 8.947, "beta": 110.71}, "sites": [["Ba", "2a", 0, 0, 0], ["Ba", "2a", 0.3301, 0, 0.4457], ["Se", "2a", -0.0054, 0, 0.3878], ["Se", "2a", 0.3116, 0, 0.7959], ["Se", "2a", 0.5499, 0, 0.805], ["Se", "2a", 0.7694, 0, 0.1655]], "relaxed_in": "r²SCAN+rVV10", "before_relaxation": {"source": "a calculated one from the Alexandria database", "space_group": "Cm", "cell": {"a": 10.499, "b": 5.086, "c": 9.127, "beta": 112.33}, "sites": [["Ba", "2a", 0, 0, 0], ["Ba", "2a", 0.3478, 0, 0.445], ["Se", "2a", 0.0082, 0, 0.3883], ["Se", "2a", 0.3186, 0, 0.7877], ["Se", "2a", 0.5593, 0, 0.8177], ["Se", "2a", 0.7768, 0, 0.1635]]}}, "notes_on_the_results": {"notes": ["DFT reaches this structure both by itself and after a learned potential has taken the relaxation's first steps. No distortion of lower symmetry was looked for, except any that an order of spins or orbitals brings, so the crystal may be unstable against one.", "Through its 10 Se, Ba1 shares faces with 7 Ba, edges with 4 Ba, and corners with 4 Ba. Through its 7 Se, Ba2 shares a face with 1 Ba, edges with 6 Ba, and corners with 8 Ba.", "Another structure of this formula, a measured one (COD 7221479) in space group C2/c, lies 135 meV per atom below the crystal. That structure has a formation energy of −1.632 eV per atom and 33.0 Å³ per atom, and is listed with 6 atoms in its primitive cell. On its own mesh of k-points, that structure's gap is 1.0 eV in r²SCAN+rVV10.", "No moments survive from a start with parallel spins.", "The band gap is indirect, from the zone-boundary point k = (1, 0, −0.5) to the zone-boundary point k = (1, 0, 0). The least direct gap lies at the zone-boundary point k = (1, 0, 0). Here k is in the reciprocal axes of the conventional cell."], "on_the_method": {"known_error": "On compounds with a large volume per atom in our tests, it missed measured formation enthalpies by 0.06 eV per atom and volumes by 1.7% on average. Its competing phases and elements may have used any of our builds. Put on one zero, their energies agreed within 0.13 meV per atom in nine of ten, but about one magnetic run in fifty ended in another state."}}, "run_times": {"relaxation_and_ground_state": ["The learned potential PET-MAD, first guess at the structure, which DFT may not use (6 atoms): 13 s on 4 vCPUs (AMD EPYC).", "r²SCAN+rVV10 single point, 2 runs (6 atoms, spin-polarised): 34 s (50 k-points) and 40 s (60 k-points) on 4 vCPUs (Intel Xeon).", "r²SCAN+rVV10 relaxation, 2 runs (6 atoms): 22 s (30 k-points, 6 steps) and 37 s (50 k-points, 9 steps) on 4 vCPUs (Intel Xeon).", "r²SCAN+rVV10 relaxation (6 atoms, 192 k-points, 8 steps): 33 s on 16 vCPUs (Intel Xeon).", "r²SCAN+rVV10 single point with band energies, 2 runs (6 atoms, 64 k-points): 19 s (bands at 20 k-points) and 66 s (bands at 98 k-points) on 4 vCPUs (Intel Xeon).", "Together these used 24 vCPU-minutes."]}}